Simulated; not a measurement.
{"formula": "TiNi", "space_group": "I4/mmm", "property": "magnetic moments under pressure", "method": {"name": "r²SCAN, from cells of slightly less and more volume with the shape and atoms relaxed, at 0 K", "program": "dft", "known_error": "In our tests of r²SCAN on three strongly magnetic metals, the net moment's fall with pressure was within 12% of the measured one in two of them, but three times too small in YFe₂, and in 29 crystals whose d ln m/d ln V was 1 or more, another meta-GGA found no magnetic order in half, and typically differed by a factor of two in the rest."}, "notes": ["The remaining notes are on the crystal's structure and ground state.", "r²SCAN can give a metal moments that are too large, or that the real one lacks, and can choose the wrong order."], "caution": "Some of these results are doubtful; see the notes after them.", "structure": {"cell": {"a": 6.094, "c": 11.546}, "sites": [["Ti", "2a", 0, 0, 0], ["Ti", "2b", 0, 0, 0.5], ["Ti", "4c", 0, 0.5, 0], ["Ti", "4d", 0, 0.5, 0.25], ["Ti", "4e", 0, 0, 0.229], ["Ni", "16m", 0.2231, 0.2231, 0.3695]], "relaxed_in": "r²SCAN", "starting_structure": "a calculated one from the Materials Project"}, "values": {"log_moment_slope_with_log_volume": 6.54, "hydrostatic_bulk_modulus_GPa": 156}, "measured": ["Measured on NiTi (phase not stated): bulk modulus 140 GPa."], "ground_state": {"method": "r²SCAN", "program": "dft", "energy_above_hull_meV_per_atom": 47, "magnetic_order": "antiferromagnetic"}, "notes_on_the_results": {"notes": ["With 2% less and more volume (steps of 0.02 in ln V), and the shape and atoms relaxed, in the same magnetic order, the pressure changes by +3.26 and −2.97 GPa, which is a bulk modulus of 156 GPa. Each 1% of volume changes a by 0.21% and c by 0.59%.", "The integral of the spin density's size, which is 0.21 μB per atom, changes by −13.22% when squeezed and by +12.95% when stretched, so d ln m/d ln V is 6.54.", "Its elastic constants didn't settle whether the structure is mechanically stable, and these results are for it with its symmetry kept.", "The remaining notes are on the crystal's structure and ground state.", "The crystal lies 47 meV per atom above another structure of this formula, one from the Materials Project in space group P2_1/m."]}, "run_times": {"this_property": ["r²SCAN relaxation in a fixed cell, 7 runs (32 atoms, 192 k-points, spin-polarised): from 81 s (2 steps) to 2.8 min (4 steps) on 16 vCPUs (AMD EPYC), summing to 13 min."]}}